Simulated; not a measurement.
{"material": "PdZn on c-BN(001)", "family": "contacts to nitride semiconductors", "design": {"semiconductor": "c-BN", "face": "(001)", "contact": "PdZn"}, "name": "PdZn on c-BN(001)", "semiconductor": "c-BN", "semiconductor_face": "(001)", "contact": "PdZn", "contact_structure": "relaxed from COD 1538775", "contact_space_group": "P4/mmm", "spin": "none, so any magnetic order is left out", "terminating_element": null, "segregated_element": null, "method": "Periodic cells of alternating semiconductor and contact, each with two interfaces and its own orientation of the contact, which takes the strain. The learned potential PET-MAD chose each cell's endings and arrangement. Our DFT code then relaxed all but the semiconductor's middle in r²SCAN (PAW, 480 eV). A barrier joins r²SCAN's Fermi level to the bulk's HSE06 band edges through the electrostatic potential in that middle, with spin–orbit coupling in the valence edge. It and the interface energy are means of the cell's two interfaces. The interface energy is against the bulk semiconductor and the strained contact, whose strain energy is the learned potential's, at the chemical potentials given, which are in the middle of any range that is left free, and against the pure element for any added atoms. That with no reservoir has each cell at the potentials that favour it least, of those that the two crystals allow. A relaxation has settled once its forces are under 0.12 eV/Å and the next step promises under 0.03 eV, or once they are under 0.35 eV/Å and two steps have gained under 0.03 eV.", "check_against_measurements": {"summary": "This method failed its comparison with measurements on such contacts. Against published electron barriers of 13 contacts on GaN and AlN, it was 1.16 eV off (root mean square), though studies of n-type and p-type layers differ by more than that among themselves. Within one study, the difference between two contacts was 1.00 eV off, which is worse than the 0.42 eV of predicting none. AlGaN₂, BN, most compounds and interface energies are unchecked. That comparison came before the search was made to favour stoichiometric faces, and a rerun of most of its cases was still worse than predicting none. The calculated gaps of GaN and AlN are 3.15 and 5.61 eV, against a measured 3.43 (Liu et al., MRS Proceedings) and 6.02 (Physical Review B 82, 075208, 2010). So these values are this method's, and aren't known to be a real contact's.", "properties": {}}, "notes": ["every interface is clean and at 0 K; the search lets the outer 3 to 4 Å of each crystal mix, which for a reactive metal can take up most or all of the contact, as that may be only 11 Å thick", "the search is short and can miss the lowest arrangement, and the barriers have no image lowering or band bending", "the k-mesh is shifted to leave out the zone's centre, so states at a band's very edge aren't sampled; a negative barrier means that the Fermi level lies in the band, and its size is rough", "VASP supplied the band edges' small steps from the k-mesh to the true extrema, and the spin–orbit shift", "in choosing the cells, any more or less N than a stoichiometric face has was priced at whichever end of the semiconductor's range of chemical potentials favours it least"], "electron_barrier_eV": 3.17, "hole_barrier_eV": 2.61, "hse06_band_gap_eV": 5.78, "interface_energy_J_per_m2": 5.24, "interface_energy_with_no_reservoir_J_per_m2": 5.62, "values_are": "means over the cells", "cells_without_a_result": 0, "barrier_standard_error_eV": 0.9, "barrier_standard_error_is": "from the difference between a cell's two interfaces", "chemical_potentials_against_the_elements_eV": {"B": -1.32, "N": -1.32, "Pd": -0.6, "Zn": -0.6}, "cells": [{"contact_face": "(001)", "contact_strains_percent": [-0.9, -0.9], "area_angstrom2": 32.6, "formula": "B43N43Pd17Zn16", "electron_barrier_eV": 3.25, "hole_barrier_eV": 2.54, "interface_energy_J_per_m2": 5.09, "rough_electron_barriers_at_the_semiconductors_upper_and_lower_faces_from_the_field_in_its_middle_eV": [2.18, 4.31], "k_mesh": [6, 6, 1], "largest_force_eV_per_angstrom": 0.247, "relaxation_settled": true, "thickest_mixed_layer_angstrom": 0.0, "contact_atoms": 33, "contact_atoms_over_3.6_angstrom_from_the_semiconductors": 22, "structure_from_the_learned_potential": {"lattice_angstrom": [[2.555, 5.11, 0.0], [-5.11, 2.555, 0.0], [1.415, 0.248, 30.639]], "species": ["Zn", "Zn", "Zn", "Zn", "Pd", "Pd", "Pd", "Pd", "Zn", "B", "B", "B", "N", "N", "N", "N", "N", "B", "B", "B", "B", "B", "N", "N", "N", "N", "N", "B", "B", "B", "B", "B", "N", "N", "N", "N", "N", "B", "B", "B", "B", "B", "N", "N", "N", "N", "N", "B", "B", "B", "B", "B", "N", "N", "N", "N", "N", "B", "B", "B", "B", "B", "N", "N", "N", "N", "N", "B", "B", "B", "B", "B", "N", "N", "N", "N", "N", "B", "B", "B", "B", "B", "N", "N", "N", "N", "N", "B", "B", "B", "B", "B", "N", "N", "N", "Pd", "Zn", "Zn", "Zn", "Pd", "Pd", "Pd", "Pd", "Zn", "Zn", "Zn", "Zn", "Pd", "Pd", "Pd", "Pd", "Zn", "Zn", "Zn", "Zn", "Pd", "Pd", "Pd", "Pd"], "cartesian_positions_angstrom": [[-4.188, 3.811, -10.794], [-2.933, 6.324, -10.725], [-1.76, 2.579, -10.713], [-0.488, 5.132, -10.662], [-0.978, 0.591, -9.18], [0.199, 3.061, -9.115], [-2.388, 4.472, -8.993], [-3.637, 2.052, -8.858], [-0.31, 5.077, -7.674], [-5.018, 2.513, -7.165], [0.067, 2.553, -7.11], [-2.712, 2.573, -7.029], [0.01, 1.276, -6.398], [-2.542, 3.774, -6.303], [-2.559, 6.498, -6.301], [-0.003, 3.71, -6.281], [-2.556, 1.339, -6.281], [1.302, 3.831, -5.447], [-1.29, 3.813, -5.426], [-1.307, 6.388, -5.426], [-3.783, 3.848, -5.413], [-1.302, 1.276, -5.41], [-1.282, 5.103, -4.532], [-3.814, 5.112, -4.52], [1.267, 5.113, -4.525], [-1.277, 2.542, -4.498], [-3.844, 2.567, -4.504], [-0.004, 5.111, -3.616], [-2.562, 2.554, -3.604], [-2.548, 5.11, -3.609], [-0.003, 0.002, -3.61], [0.005, 2.555, -3.611], [0.0, 6.387, -2.71], [-2.555, 3.832, -2.71], [-2.555, 6.387, -2.71], [0.0, 1.278, -2.71], [0.0, 3.832, -2.71], [1.278, 3.832, -1.807], [-1.278, 1.278, -1.807], [-1.278, 3.832, -1.807], [-1.278, 6.387, -1.807], [-3.832, 3.832, -1.807], [1.278, 5.11, -0.903], [-1.278, 2.555, -0.903], [-1.278, 5.11, -0.903], [-3.832, 2.555, -0.903], [-3.832, 5.11, -0.903], [-2.555, 5.11, 0.0], [0.0, 0.0, 0.0], [0.0, 2.555, 0.0], [0.0, 5.11, 0.0], [-2.555, 2.555, 0.0], [-2.555, 6.387, 0.903], [0.0, 1.278, 0.903], [0.0, 3.832, 0.903], [0.0, 6.387, 0.903], [-2.555, 3.832, 0.903], [-1.278, 3.832, 1.807], [-1.278, 6.387, 1.807], [-3.832, 3.832, 1.807], [1.278, 3.832, 1.807], [-1.278, 1.278, 1.807], [-1.278, 5.11, 2.71], [-3.832, 2.555, 2.71], [-3.832, 5.11, 2.71], [1.278, 5.11, 2.71], [-1.278, 2.555, 2.71], [0.001, 2.555, 3.592], [-0.0, 5.11, 3.593], [-2.555, 2.558, 3.599], [-2.554, 5.105, 3.597], [0.002, -0.001, 3.594], [-0.009, 3.836, 4.504], [0.005, 1.273, 4.501], [-2.553, 6.381, 4.508], [-2.557, 1.283, 4.51], [-2.557, 3.828, 4.524], [1.27, 3.828, 5.367], [-1.265, 1.286, 5.376], [-1.28, 3.858, 5.404], [-1.272, 6.384, 5.404], [-3.843, 3.814, 5.416], [1.283, 5.126, 6.299], [-1.252, 2.545, 6.305], [-3.836, 5.081, 6.319], [-1.268, 5.133, 6.324], [-3.851, 2.559, 6.373], [0.012, 2.713, 7.043], [-2.594, 7.374, 7.084], [0.011, 5.269, 7.192], [-2.538, 5.094, 7.316], [-2.515, 2.565, 7.338], [-2.39, 3.838, 8.126], [-2.768, 6.418, 8.131], [-2.467, 1.267, 8.139], [0.029, 3.722, 8.737], [-1.041, 1.308, 9.478], [-1.439, 6.539, 9.647], [-2.921, 4.038, 9.936], [1.602, 3.484, 11.402], [-0.903, 4.722, 11.446], [0.333, 0.86, 11.474], [-2.216, 2.145, 11.578], [-0.26, 2.823, 13.114], [-2.843, 4.134, 13.107], [0.98, 5.32, 13.158], [-1.607, 6.599, 13.132], [0.358, 0.888, 14.785], [-2.21, 2.171, 14.793], [1.625, 3.433, 14.871], [-0.938, 4.712, 14.847], [-0.287, 2.772, 16.518], [-2.871, 4.068, 16.536], [1.012, 5.371, 16.501], [-1.572, 6.66, 16.52], [0.338, 0.879, 18.268], [-2.204, 2.145, 18.198], [1.62, 3.457, 18.249], [-0.914, 4.715, 18.14]]}, "structure_relaxed_in_r2scan": {"lattice_angstrom": [[2.555, 5.11, 0.0], [-5.11, 2.555, 0.0], [1.369, 0.18, 30.469]], "species": ["Zn", "Zn", "Zn", "Zn", "Pd", "Pd", "Pd", "Pd", "Zn", "B", "B", "B", "N", "N", "N", "N", "N", "B", "B", "B", "B", "B", "N", "N", "N", "N", "N", "B", "B", "B", "B", "B", "N", "N", "N", "N", "N", "B", "B", "B", "B", "B", "N", "N", "N", "N", "N", "B", "B", "B", "B", "B", "N", "N", "N", "N", "N", "B", "B", "B", "B", "B", "N", "N", "N", "N", "N", "B", "B", "B", "B", "B", "N", "N", "N", "N", "N", "B", "B", "B", "B", "B", "N", "N", "N", "N", "N", "B", "B", "B", "B", "B", "N", "N", "N", "Pd", "Zn", "Zn", "Zn", "Pd", "Pd", "Pd", "Pd", "Zn", "Zn", "Zn", "Zn", "Pd", "Pd", "Pd", "Pd", "Zn", "Zn", "Zn", "Zn", "Pd", "Pd", "Pd", "Pd"], "cartesian_positions_angstrom": [[-4.284, 3.886, -10.756], [-3.022, 6.419, -10.672], [-1.827, 2.649, -10.675], [-0.548, 5.207, -10.606], [-1.078, 0.688, -9.14], [0.123, 3.129, -9.092], [-2.473, 4.552, -8.972], [-3.705, 2.095, -8.932], [-0.409, 5.104, -7.647], [-4.885, 2.498, -7.119], [0.065, 2.548, -7.115], [-2.827, 2.564, -7.024], [-0.012, 1.27, -6.391], [-2.556, 3.784, -6.324], [-2.557, 6.479, -6.283], [-0.001, 3.713, -6.287], [-2.555, 1.338, -6.283], [1.305, 3.844, -5.439], [-1.3, 3.802, -5.434], [-1.304, 6.369, -5.422], [-3.791, 3.857, -5.412], [-1.309, 1.276, -5.42], [-1.282, 5.094, -4.526], [-3.819, 5.111, -4.514], [1.262, 5.118, -4.52], [-1.27, 2.539, -4.502], [-3.839, 2.567, -4.496], [-0.007, 5.11, -3.624], [-2.558, 2.553, -3.612], [-2.549, 5.106, -3.618], [-0.003, 0.006, -3.618], [0.002, 2.553, -3.615], [0.0, 6.387, -2.71], [-2.555, 3.832, -2.71], [-2.555, 6.387, -2.71], [0.0, 1.278, -2.71], [0.0, 3.832, -2.71], [1.278, 3.832, -1.807], [-1.278, 1.278, -1.807], [-1.278, 3.832, -1.807], [-1.278, 6.387, -1.807], [-3.832, 3.832, -1.807], [1.278, 5.11, -0.903], [-1.278, 2.555, -0.903], [-1.278, 5.11, -0.903], [-3.832, 2.555, -0.903], [-3.832, 5.11, -0.903], [-2.555, 5.11, 0.0], [0.0, 0.0, 0.0], [0.0, 2.555, 0.0], [0.0, 5.11, 0.0], [-2.555, 2.555, 0.0], [-2.555, 6.387, 0.903], [0.0, 1.278, 0.903], [0.0, 3.832, 0.903], [0.0, 6.387, 0.903], [-2.555, 3.832, 0.903], [-1.278, 3.832, 1.807], [-1.278, 6.387, 1.807], [-3.832, 3.832, 1.807], [1.278, 3.832, 1.807], [-1.278, 1.278, 1.807], [-1.278, 5.11, 2.71], [-3.832, 2.555, 2.71], [-3.832, 5.11, 2.71], [1.278, 5.11, 2.71], [-1.278, 2.555, 2.71], [0.001, 2.555, 3.604], [-0.0, 5.12, 3.605], [-2.555, 2.56, 3.609], [-2.556, 5.107, 3.61], [0.002, 0.003, 3.602], [-0.003, 3.842, 4.512], [0.004, 1.272, 4.508], [-2.554, 6.385, 4.516], [-2.55, 1.293, 4.521], [-2.558, 3.829, 4.532], [1.275, 3.826, 5.382], [-1.261, 1.289, 5.394], [-1.282, 3.856, 5.418], [-1.269, 6.385, 5.421], [-3.846, 3.814, 5.432], [1.276, 5.125, 6.297], [-1.254, 2.548, 6.31], [-3.836, 5.075, 6.327], [-1.272, 5.136, 6.323], [-3.85, 2.559, 6.384], [0.008, 2.728, 7.061], [-2.606, 7.382, 7.095], [0.002, 5.253, 7.212], [-2.526, 5.086, 7.332], [-2.489, 2.566, 7.37], [-2.347, 3.842, 8.152], [-2.778, 6.416, 8.128], [-2.486, 1.265, 8.135], [0.023, 3.69, 8.762], [-1.243, 1.164, 9.62], [-1.561, 6.585, 9.74], [-3.009, 4.026, 9.955], [1.49, 3.487, 11.384], [-0.988, 4.724, 11.424], [0.238, 0.88, 11.516], [-2.337, 2.168, 11.612], [-0.366, 2.839, 13.096], [-2.931, 4.164, 13.086], [0.879, 5.32, 13.13], [-1.726, 6.587, 13.1], [0.256, 0.892, 14.725], [-2.319, 2.178, 14.744], [1.514, 3.44, 14.814], [-1.04, 4.719, 14.801], [-0.407, 2.781, 16.446], [-2.967, 4.074, 16.466], [0.895, 5.381, 16.427], [-1.677, 6.655, 16.443], [0.227, 0.886, 18.116], [-2.318, 2.147, 18.111], [1.504, 3.468, 18.109], [-1.026, 4.721, 18.075]]}}, {"contact_face": "(100)", "contact_strains_percent": [5.3, -3.8], "area_angstrom2": 39.2, "formula": "B51N51Pd16Zn21", "electron_barrier_eV": 3.09, "hole_barrier_eV": 2.69, "interface_energy_J_per_m2": 5.38, "rough_electron_barriers_at_the_semiconductors_upper_and_lower_faces_from_the_field_in_its_middle_eV": [1.63, 4.56], "k_mesh": [6, 4, 1], "largest_force_eV_per_angstrom": 0.324, "relaxation_settled": true, "thickest_mixed_layer_angstrom": 0.0, "contact_atoms": 37, "contact_atoms_over_3.6_angstrom_from_the_semiconductors": 24, "structure_from_the_learned_potential": {"lattice_angstrom": [[2.555, 5.11, 0.0], [-5.11, 5.11, 0.0], [-1.297, 3.097, 29.947]], "species": ["Zn", "Zn", "Zn", "Zn", "Pd", "Pd", "Pd", "Pd", "Zn", "Zn", "Zn", "Zn", "B", "B", "B", "N", "N", "N", "N", "N", "N", "B", "B", "B", "B", "B", "B", "N", "N", "N", "N", "N", "N", "B", "B", "B", "B", "B", "B", "N", "N", "N", "N", "N", "N", "B", "B", "B", "B", "B", "B", "N", "N", "N", "N", "N", "N", "B", "B", "B", "B", "B", "B", "N", "N", "N", "N", "N", "N", "B", "B", "B", "B", "B", "B", "N", "N", "N", "N", "N", "N", "B", "B", "B", "B", "B", "B", "N", "N", "N", "N", "N", "N", "B", "B", "B", "B", "B", "B", "N", "N", "N", "N", "N", "N", "B", "B", "B", "B", "B", "B", "N", "N", "N", "Zn", "Zn", "Zn", "Zn", "Zn", "Pd", "Pd", "Pd", "Pd", "Zn", "Zn", "Zn", "Zn", "Pd", "Pd", "Pd", "Pd", "Zn", "Zn", "Zn", "Zn", "Pd", "Pd", "Pd", "Pd"], "cartesian_positions_angstrom": [[-3.987, 4.559, -11.35], [0.434, 5.839, -11.214], [-0.866, 3.347, -11.225], [-2.7, 7.142, -11.148], [0.07, 1.381, -9.974], [1.355, 3.904, -9.741], [-1.686, 5.261, -9.738], [0.004, 7.532, -9.152], [-3.919, 4.554, -8.874], [-2.469, 7.52, -7.963], [0.064, 5.202, -7.845], [-0.101, 2.599, -7.826], [-2.556, 2.582, -7.1], [-2.931, 5.098, -7.005], [-4.745, 5.086, -6.91], [-2.54, 3.836, -6.321], [-0.006, 3.87, -6.324], [-2.559, 6.314, -6.316], [-2.562, 8.953, -6.303], [-0.012, 1.222, -6.304], [0.008, 6.507, -6.292], [1.245, 3.83, -5.491], [-1.21, 3.854, -5.446], [-1.281, 6.378, -5.445], [-1.268, 1.278, -5.426], [-3.838, 6.424, -5.419], [-1.317, 8.905, -5.374], [1.273, 2.563, -4.517], [-1.263, 2.564, -4.516], [-1.267, 5.118, -4.515], [1.264, 5.115, -4.517], [-1.29, 7.65, -4.505], [-3.83, 5.103, -4.497], [-0.011, 0.003, -3.614], [0.004, 2.558, -3.612], [0.006, 5.106, -3.616], [-2.55, 2.556, -3.615], [-2.548, 5.109, -3.614], [-2.565, 7.663, -3.612], [0.0, 1.278, -2.71], [0.0, 3.832, -2.71], [0.0, 6.387, -2.71], [-2.555, 3.832, -2.71], [-2.555, 6.387, -2.71], [-2.555, 8.942, -2.71], [-1.278, 8.942, -1.807], [-3.832, 6.387, -1.807], [1.278, 3.832, -1.807], [-1.278, 1.278, -1.807], [-1.278, 3.832, -1.807], [-1.278, 6.387, -1.807], [-3.832, 5.11, -0.903], [-3.832, 7.665, -0.903], [1.278, 5.11, -0.903], [-1.278, 2.555, -0.903], [-1.278, 5.11, -0.903], [-1.278, 7.665, -0.903], [-2.555, 2.555, 0.0], [-2.555, 5.11, 0.0], [-2.555, 7.665, 0.0], [0.0, 0.0, 0.0], [0.0, 2.555, 0.0], [0.0, 5.11, 0.0], [-2.555, 3.832, 0.903], [-2.555, 6.387, 0.903], [-2.555, 8.942, 0.903], [0.0, 1.278, 0.903], [0.0, 3.832, 0.903], [0.0, 6.387, 0.903], [-1.278, 1.278, 1.807], [-1.278, 3.832, 1.807], [-1.278, 6.387, 1.807], [-3.832, 3.832, 1.807], [-3.832, 6.387, 1.807], [1.278, 3.832, 1.807], [-1.278, 2.555, 2.71], [-1.278, 5.11, 2.71], [-1.278, 7.665, 2.71], [-3.832, 5.11, 2.71], [-3.832, 7.665, 2.71], [1.278, 5.11, 2.71], [-0.002, 0.01, 3.596], [0.004, 2.56, 3.599], [0.0, 5.104, 3.599], [-2.562, 2.554, 3.596], [-2.552, 5.111, 3.592], [-2.549, 7.67, 3.597], [-2.552, 8.953, 4.514], [-2.54, 6.374, 4.507], [-0.006, 1.29, 4.513], [-0.006, 6.382, 4.51], [0.015, 3.832, 4.527], [-2.557, 3.838, 4.515], [-3.823, 6.38, 5.356], [1.31, 3.825, 5.393], [-3.85, 3.868, 5.39], [-1.276, 3.838, 5.385], [-1.306, 1.299, 5.392], [-1.256, 6.356, 5.397], [-3.794, 7.662, 6.288], [-3.84, 5.124, 6.318], [-1.287, 7.65, 6.324], [-1.314, 2.548, 6.34], [1.298, 5.136, 6.345], [-1.239, 5.101, 6.363], [0.014, 0.397, 7.066], [-2.602, 2.844, 7.098], [0.054, 4.771, 7.112], [-2.554, 7.381, 7.098], [0.037, 2.523, 7.178], [-2.555, 5.104, 7.336], [0.183, 3.748, 8.097], [-2.684, 3.801, 8.13], [-2.584, 6.415, 8.133], [0.527, 1.11, 8.992], [-1.19, 3.366, 9.482], [-3.73, 3.807, 9.889], [1.005, 4.963, 9.995], [-1.966, 6.364, 10.049], [0.211, 7.093, 11.333], [-4.4, 5.766, 11.408], [-3.079, 8.264, 11.48], [-1.072, 4.561, 11.604], [-3.378, 3.843, 12.838], [-0.189, 2.562, 12.89], [1.115, 5.143, 12.901], [-2.12, 6.414, 12.941], [-4.343, 5.741, 14.338], [-3.093, 8.323, 14.376], [-1.158, 4.477, 14.398], [0.118, 7.038, 14.333], [-3.394, 3.82, 15.792], [-2.12, 6.42, 15.805], [-0.196, 2.544, 15.806], [1.074, 5.131, 15.808], [-4.325, 5.727, 17.269], [-3.089, 8.338, 17.253], [-1.202, 4.488, 17.199], [0.121, 7.013, 17.254]]}, "structure_relaxed_in_r2scan": {"lattice_angstrom": [[2.555, 5.11, 0.0], [-5.11, 5.11, 0.0], [-1.245, 3.024, 29.852]], "species": ["Zn", "Zn", "Zn", "Zn", "Pd", "Pd", "Pd", "Pd", "Zn", "Zn", "Zn", "Zn", "B", "B", "B", "N", "N", "N", "N", "N", "N", "B", "B", "B", "B", "B", "B", "N", "N", "N", "N", "N", "N", "B", "B", "B", "B", "B", "B", "N", "N", "N", "N", "N", "N", "B", "B", "B", "B", "B", "B", "N", "N", "N", "N", "N", "N", "B", "B", "B", "B", "B", "B", "N", "N", "N", "N", "N", "N", "B", "B", "B", "B", "B", "B", "N", "N", "N", "N", "N", "N", "B", "B", "B", "B", "B", "B", "N", "N", "N", "N", "N", "N", "B", "B", "B", "B", "B", "B", "N", "N", "N", "N", "N", "N", "B", "B", "B", "B", "B", "B", "N", "N", "N", "Zn", "Zn", "Zn", "Zn", "Zn", "Pd", "Pd", "Pd", "Pd", "Zn", "Zn", "Zn", "Zn", "Pd", "Pd", "Pd", "Pd", "Zn", "Zn", "Zn", "Zn", "Pd", "Pd", "Pd", "Pd"], "cartesian_positions_angstrom": [[-4.07, 4.546, -11.297], [0.354, 5.848, -11.158], [-0.931, 3.378, -11.191], [-2.734, 7.149, -11.087], [0.002, 1.407, -9.982], [1.301, 3.915, -9.723], [-1.727, 5.275, -9.613], [-0.025, 7.598, -9.157], [-3.996, 4.616, -8.841], [-2.47, 7.531, -7.963], [0.08, 5.205, -7.83], [-0.081, 2.595, -7.824], [-2.579, 2.585, -7.108], [-2.846, 5.087, -7.083], [-4.784, 5.073, -6.921], [-2.544, 3.831, -6.33], [0.002, 3.858, -6.326], [-2.569, 6.302, -6.332], [-2.547, 8.947, -6.29], [-0.012, 1.199, -6.305], [-0.0, 6.511, -6.307], [1.248, 3.834, -5.48], [-1.21, 3.852, -5.451], [-1.293, 6.378, -5.447], [-1.275, 1.284, -5.426], [-3.835, 6.419, -5.426], [-1.294, 8.915, -5.366], [1.276, 2.559, -4.521], [-1.266, 2.564, -4.521], [-1.272, 5.119, -4.522], [1.268, 5.12, -4.518], [-1.288, 7.652, -4.508], [-3.83, 5.111, -4.491], [-0.011, 0.001, -3.617], [-0.002, 2.557, -3.625], [0.003, 5.11, -3.628], [-2.544, 2.554, -3.621], [-2.549, 5.109, -3.618], [-2.564, 7.664, -3.619], [0.0, 1.278, -2.71], [0.0, 3.832, -2.71], [0.0, 6.387, -2.71], [-2.555, 3.832, -2.71], [-2.555, 6.387, -2.71], [-2.555, 8.942, -2.71], [-1.278, 8.942, -1.807], [-3.832, 6.387, -1.807], [1.278, 3.832, -1.807], [-1.278, 1.278, -1.807], [-1.278, 3.832, -1.807], [-1.278, 6.387, -1.807], [-3.832, 5.11, -0.903], [-3.832, 7.665, -0.903], [1.278, 5.11, -0.903], [-1.278, 2.555, -0.903], [-1.278, 5.11, -0.903], [-1.278, 7.665, -0.903], [-2.555, 2.555, 0.0], [-2.555, 5.11, 0.0], [-2.555, 7.665, 0.0], [0.0, 0.0, 0.0], [0.0, 2.555, 0.0], [0.0, 5.11, 0.0], [-2.555, 3.832, 0.903], [-2.555, 6.387, 0.903], [-2.555, 8.942, 0.903], [0.0, 1.278, 0.903], [0.0, 3.832, 0.903], [0.0, 6.387, 0.903], [-1.278, 1.278, 1.807], [-1.278, 3.832, 1.807], [-1.278, 6.387, 1.807], [-3.832, 3.832, 1.807], [-3.832, 6.387, 1.807], [1.278, 3.832, 1.807], [-1.278, 2.555, 2.71], [-1.278, 5.11, 2.71], [-1.278, 7.665, 2.71], [-3.832, 5.11, 2.71], [-3.832, 7.665, 2.71], [1.278, 5.11, 2.71], [-0.002, 0.01, 3.597], [0.0, 2.556, 3.606], [0.001, 5.105, 3.601], [-2.559, 2.562, 3.6], [-2.554, 5.106, 3.599], [-2.551, 7.655, 3.596], [-2.546, 8.944, 4.506], [-2.549, 6.374, 4.511], [-0.011, 1.282, 4.518], [-0.013, 6.389, 4.511], [0.01, 3.832, 4.532], [-2.559, 3.836, 4.529], [-3.829, 6.368, 5.386], [1.314, 3.816, 5.409], [-3.855, 3.864, 5.423], [-1.278, 3.838, 5.408], [-1.307, 1.3, 5.414], [-1.268, 6.357, 5.416], [-3.797, 7.652, 6.294], [-3.851, 5.13, 6.327], [-1.287, 7.64, 6.337], [-1.305, 2.559, 6.341], [1.279, 5.147, 6.342], [-1.259, 5.095, 6.357], [-0.005, 0.238, 7.174], [-2.593, 2.834, 7.108], [0.025, 4.793, 7.114], [-2.56, 7.395, 7.127], [0.045, 2.559, 7.213], [-2.564, 5.102, 7.357], [0.154, 3.811, 8.121], [-2.664, 3.78, 8.13], [-2.584, 6.411, 8.142], [0.5, 1.066, 8.962], [-1.188, 3.232, 9.47], [-3.727, 3.77, 9.875], [1.032, 4.815, 9.903], [-2.022, 6.339, 10.068], [0.21, 6.987, 11.28], [-4.433, 5.714, 11.392], [-3.078, 8.21, 11.496], [-1.096, 4.493, 11.553], [-3.377, 3.778, 12.79], [-0.222, 2.502, 12.857], [1.077, 5.077, 12.868], [-2.138, 6.337, 12.916], [-4.37, 5.684, 14.297], [-3.101, 8.262, 14.346], [-1.168, 4.411, 14.347], [0.097, 6.976, 14.278], [-3.408, 3.764, 15.742], [-2.141, 6.354, 15.757], [-0.209, 2.48, 15.762], [1.055, 5.071, 15.765], [-4.334, 5.666, 17.236], [-3.106, 8.277, 17.234], [-1.199, 4.429, 17.139], [0.099, 6.957, 17.199]]}}], "notes_on_the_results": {"notes": ["the search could add or remove atoms at the chemical potentials given, as if from a reservoir, and the interface energy includes what that gained; had the two crystals been their only source, with pure elements left over, the same cells would give 5.62 J/m², or less if those elements reacted in turn"]}, "run_times": ["structure search with the learned potential PET-MAD, 2 runs (119 to 139 atoms): 899 to 988 s each on 16 vCPUs (AMD EPYC).", "r²SCAN relaxation in our DFT code, 2 runs (119 to 139 atoms): 425 to 693 s each on 16 vCPUs (Intel Xeon).", "r²SCAN single point in our DFT code (119 atoms): 854 s on 16 vCPUs (Intel Xeon).", "r²SCAN single point in our DFT code (139 atoms): 178 s on 16 vCPUs (Intel Xeon)."]}